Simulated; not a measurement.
{"formula": "Ca2Ir4ZnP3", "space_group": "P-4m2", "property": "Bader charges", "method": {"name": "r²SCAN, with Bader's analysis of the density", "program": "our DFT code", "known_error": "In our tests on over 100 crystals, our DFT code's and VASP's mean charges of an element differed by 0.01 e in the median, and by about 0.3 e at most, in perchlorates, where our DFT code's match a calculation with all the electrons."}, "notes": ["Sites are numbered by element in the order of the structure's list, and are given only where an element's atoms differ by 0.05 e or more.", "A Bader charge is not an oxidation state: in a salt it's usually smaller, and in an alloy it also counts how the atoms share the space.", "Our own script averages the atoms' charges, and gives any maximum of the density on a bond between two like atoms of a non-metal or metalloid to those atoms.", "Electrons between the atoms, as in an electride, count as an atom's unless the density has a maximum there.", "The values leave out spin–orbit coupling."], "values": {"mean_charges_e": {"Ca": 1.41, "Ir": -0.68, "Zn": 0.45, "P": -0.18}, "charges_of_unlike_sites_e": {"Ir1": -0.43, "Ir2": -0.45, "Ir3": -0.93, "P1": -0.35, "P2": -0.1}, "mean_basin_volumes_Å3": {"Ca": 12.2, "Ir": 20.4, "Zn": 11.7, "P": 15.1}}, "structure": {"cell": {"a": 4.071, "c": 9.814}, "sites": [["Ca", "2g", 0, 0.5, 0.2547], ["Ir", "1a", 0, 0, 0], ["Ir", "1b", 0.5, 0.5, 0], ["Ir", "2g", 0, 0.5, 0.6369], ["Zn", "1c", 0.5, 0.5, 0.5], ["P", "1d", 0, 0, 0.5], ["P", "2g", 0, 0.5, 0.8655]], "relaxed_in": "r²SCAN", "starting_structure": "a calculated one from the Alexandria database"}, "ground_state": {"method": "r²SCAN", "program": "our DFT code", "energy_above_hull_meV_per_atom": 58, "magnetic_order": "none"}, "run_times": {"this_property": ["Our DFT code, r²SCAN single point with Bader charges (10 atoms, 576 k-points): 48 s on 4 vCPUs (AMD EPYC)."]}}